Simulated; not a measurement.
{"formula": "La4YC10", "space_group": "Fmmm", "property": "orbital make-up of the electronic states", "method": {"name": "r²SCAN, with Löwdin's projections of the states", "program": "our DFT code", "known_error": "In our tests on 61 crystals, our DFT code and VASP agreed within 0.05 eV on a centre and 1 point on a share nine times in ten, but another choice of orbitals often changes a share by 10 to 60% of itself, and typically moves a centre by 0.1 eV, or by 0.3 for an early metal's d and 0.7 for a metal's p."}, "notes": ["Our DFT code projects the states on free atoms' orbitals, made orthogonal by Löwdin's method, and our own script averages over energy, so counts and shares are approximate.", "A shell's centre is the mean energy of the middle 80% of its filled states, over all its element's atoms, and its marks are the means around their 10% and 90% points. Its count includes its share of the bonds, so a formally empty shell has one too.", "Energies are from the Fermi level, and states are counted down to −12 eV, or −17 for La 5d, Y 4d and C 2p. A shell may have gaps between its marks, so its centre is a mean and needn't be a level. Weight in a distant band can pull a mark far out, and the centre too.", "Densities of states are of both spins, and are converged to about 5%, except beside narrow peaks and in dips. Those at the Fermi level are averaged over about 0.1 eV, so beside a steep edge they take in its tail.", "The rest of the states lies in shells that aren't named, such as most elements' outer s, or in no orbital, as between the atoms. Most metals' empty p shells aren't projected on, so their neighbours' counts and shares take in part of that weight.", "The d shells of La and Y are wide enough to take in part of the neighbours' states, so their weight in the filled states and at the Fermi level can be too high.", "The f shell of La is empty in the free atom, so its count is mixed in from other states, and its weight in the filled states and at the Fermi level depends much on the projection."], "structure": {"cell": {"a": 5.524, "b": 6.504, "c": 27.591}, "sites": [["La", "8i", 0, 0, 0.1991], ["La", "8i", 0, 0, 0.4015], ["Y", "4a", 0, 0, 0], ["C", "8h", 0, 0.4004, 0], ["C", "16m", 0, 0.0989, 0.0953], ["C", "16m", 0, 0.0989, 0.3004]], "relaxed_in": "r²SCAN", "starting_structure": "a calculated one from the Materials Project"}, "values": {"filled_shells": {"La 5d": {"electrons_per_atom": 1.7, "centre_eV": -3.74, "lower_mark_eV": -8.7, "upper_mark_eV": -0.4}, "La 4f": {"electrons_per_atom": 0.2, "centre_eV": -2.76, "lower_mark_eV": -5.8, "upper_mark_eV": -0.2}, "Y 4d": {"electrons_per_atom": 1.6, "centre_eV": -3.74, "lower_mark_eV": -8.6, "upper_mark_eV": -0.4}, "C 2p": {"electrons_per_atom": 3.0, "centre_eV": -4.57, "lower_mark_eV": -9.6, "upper_mark_eV": -2.5}}, "states_at_the_fermi_level_per_eV_per_atom": 0.33, "mean_states_per_eV_per_atom_in_ranges_from_the_fermi_level": {"−1.5 to 0 eV": 0.19, "−0.3 to 0 eV": 0.3, "0 to 0.3 eV": 0.34, "0 to 1.5 eV": 0.43}, "shares_at_the_fermi_level_percent": {"La 5d": 42, "C 2p": 34, "Y 4d": 11, "La 4f": 9, "the rest": 3}, "states_at_the_fermi_level_per_eV_per_atom_of_its_element": {"La 5d": 0.52, "La 4f": 0.12, "Y 4d": 0.55, "C 2p": 0.17}}, "ground_state": {"method": "r²SCAN", "program": "our DFT code", "energy_above_hull_meV_per_atom": 35, "magnetic_order": "none"}, "notes_on_the_results": {"notes": ["Within 1.5 eV of the Fermi level the density of states, per eV and atom and averaged over about 0.1 eV, is highest (0.63) at the upper end of that range. Within 1.5 eV of the Fermi level it is lowest (0.097) at the lower end of that range."]}, "run_times": {"this_property": ["Our DFT code, r²SCAN single point with density of states (15 atoms, 9×9×9 k-mesh, 16×16×16 k-mesh for the density of states): 71 s on 16 vCPUs (AMD EPYC)."]}}